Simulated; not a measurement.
{"formula": "BaSr2RhO5", "space_group": "Immm", "property": "effective masses", "method": {"name": "r²SCAN without spin–orbit coupling or phonons, as the bare bands' conductivity masses, averaged over each edge's carriers at 300 K", "program": "The DFT code and BoltzTraP2 26.3.1", "known_error": "We have no test on magnets or on bands as narrow as its electrons' and holes', whose masses depend strongly on the functional, and whose real carriers often hop as small polarons."}, "notes": ["A carrier's mass is the harmonic mean over directions.", "The distance to the next band is the least at one k-point, among the states within 0.1 eV of the edge.", "The masses are averaged over magnetic domains.", "The moments are held in their order, which a real crystal may have lost at 300 K. Another order, even of nearly the same energy, can halve or double a heavy mass.", "Values are capped at 50 mₑ. A heavier mass is only rough, and the interpolation's noise can make it far too light.", "The magnetic cell is 4 times as large as the crystal's primitive cell. That folds the bands, so the next band can be the same one, brought from another wavevector.", "The remaining notes are on the crystal's structure and ground state.", "r²SCAN can choose the wrong magnetic order, or give one to a crystal that really has none."], "caution": "Some of these results are doubtful; see the notes after them.", "structure": {"cell": {"a": 3.821, "b": 6, "c": 11.838}, "sites": [["Ba", "2a", 0, 0, 0], ["Sr", "4j", 0.5, 0, 0.2867], ["Rh", "2c", 0.5, 0.5, 0], ["O", "2d", 0.5, 0, 0.5], ["O", "8l", 0, 0.2356, 0.3728]], "relaxed_in": "r²SCAN", "starting_structure": "a calculated one, made by putting other elements into a structure from the Materials Project or the Crystallography Open Database and relaxing it with the learned potential PET-OMat"}, "values": {"electron_mass_mₑ": 3.8, "electron_masses_by_direction_mₑ": {"along a": 1.6, "along b": 6.7, "along c": 37}, "electron_density_of_states_mass_mₑ": 5.6, "effective_density_of_conduction_states_at_300_K_per_cm3": 3.3e+20, "distance_to_the_next_conduction_band_of_its_spin_eV": 0.07, "hole_mass_mₑ": 4.9, "hole_masses_by_direction_mₑ": {"along a": 3.0, "along b": 3.8, "along c": "over 50"}, "hole_density_of_states_mass_mₑ": 9.0, "effective_density_of_valence_states_at_300_K_per_cm3": 6.8e+20, "distance_to_the_next_valence_band_of_its_spin_eV": 0.04}, "ground_state": {"method": "r²SCAN", "program": "dft", "energy_above_hull_meV_per_atom": 0, "magnetic_order": "antiferromagnetic"}, "notes_on_the_results": {"notes": ["Holes: 3.05 mₑ along a, 3.75 along b and 82 along c, with a harmonic mean of 4.94. Their density-of-states mass, with all bands and valleys, is 8.99 mₑ. At the edge's own wavevector, the next band of its spin lies 0.15 eV lower. Among the states within 0.1 eV of the edge, that vertical distance falls to about 0.04 eV.", "The gap of these bands, 0.26 eV, is well under HSE06's, 1.51, but HSE06 can overstate the gaps of such compounds, so either may be the nearer.", "The real crystal may be a metal, without these band edges.", "The remaining notes are on the crystal's structure and ground state.", "In its magnetic order, a distortion shifts atoms by up to 0.02 Å, which is averaged out in the structure that is given.", "Without a U, the gap in r²SCAN of a compound with moments on an open d shell can be several times too narrow.", "The ground state leaves out spin–orbit coupling, which is strong on Rh, and can change or remove the moments, and with them the order and any gap."]}, "run_times": {"this_property": ["r²SCAN single point with band energies, 5 runs (36 atoms, 100 k-points, spin-polarised): from 62 s (bands at 39 k-points) to 3.4 min (bands at 261 k-points) on 16 vCPUs (AMD EPYC), summing to 14 min.", "BoltzTraP2, band interpolation and Boltzmann transport (36 atoms, 16 bands, 525 irreducible k-points): 6 s on 4 vCPUs (AMD EPYC).", "Together these used 3.7 vCPU-hours."]}}